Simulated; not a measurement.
{"formula": "CaSc3Rh4", "space_group": "R-3m", "property": "plasma frequency and Fermi velocity", "method": {"name": "r²SCAN", "program": "The DFT code and BoltzTraP2 26.3.1", "known_error": "In our tests on 28 metals, its plasma frequencies missed the measured ones by 13% in the median and were mostly too high, most of all in the magnets Fe and FeSn, at 1.7 and 2.6 times the measured."}, "notes": ["BoltzTraP2 interpolated the bands from 1030 irreducible k-points. The sums over the Fermi surface are at 300 K, without spin–orbit coupling. The plasma frequency is Drude's, unscreened. All electrons are taken to have one mean free path λ, which isn't calculated. Correlations that make electrons heavier are left out."], "structure": {"cell": {"a": 4.587, "c": 22.587}, "sites": [["Ca", "3a", 0, 0, 0], ["Sc", "3b", 0, 0, 0.5], ["Sc", "6c", 0, 0, 0.249], ["Rh", "6c", 0, 0, 0.1288], ["Rh", "6c", 0, 0, 0.3798]], "relaxed_in": "r²SCAN", "starting_structure": "a calculated one from the Alexandria database"}, "values": {"plasma_frequency_eV": 5.21, "rms_fermi_velocity_1e5_m_per_s": 7.39, "resistivity_times_mean_free_path_1e-16_ohm_m2": 14.3, "lowest_plasma_frequency_eV": 5.13, "highest_plasma_frequency_eV": 5.36, "resistivity_times_mean_free_path_along_best_axis_1e-16_ohm_m2": 13.7, "resistivity_times_mean_free_path_along_worst_axis_1e-16_ohm_m2": 14.6}, "ground_state": {"method": "r²SCAN", "program": "dft", "energy_above_hull_meV_per_atom": 34, "magnetic_order": "none"}, "notes_on_the_results": {"notes": ["The plasma frequency is 5.13 eV in the ab plane and 5.36 along c, with a root mean square of 5.21. On their own k-mesh, these sums have 0.33 states per eV and atom at the Fermi level.", "The resistivity times λ is 14.6 × 10⁻¹⁶ Ω m² in the ab plane and 13.7 along c, with a harmonic mean of 14.3."]}, "run_times": {"this_property": ["r²SCAN single point with band energies, 2 runs (8 atoms, 392 k-points): 15 s (bands at 58 k-points) and 24 s (bands at 144 k-points) on 4 vCPUs (AMD EPYC).", "r²SCAN single point with band energies, 5 runs (8 atoms, 392 k-points): from 11 s (bands at 396 k-points) to 21 s (bands at 1,030 k-points) on 16 vCPUs (AMD EPYC), summing to 82 s.", "BoltzTraP2, band interpolation and Boltzmann transport, 4 runs (8 atoms, 5 bands): from 9 s (58 irreducible k-points) to 15 s (1,030 irreducible k-points) on 4 vCPUs (AMD EPYC), summing to 42 s.", "Together these used 27 vCPU-minutes."]}}